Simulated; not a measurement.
{"formula": "Ba2FeInO5", "space_group": "Imma", "property": "lattice thermal conductivity", "of": {"temperature_K": 300}, "method": {"name": "the phonons' Boltzmann equation with three-phonon, four-phonon and isotope scattering but none by spins, and wave-like tunnelling between branches, on forces from r²SCAN+U", "program": "The DFT code, phono3py 4.13 and FourPhonon 1.3, with our own scripts for the force constants", "known_error": "In our test of r²SCAN near 300 K on 44 crystals that are bonded in three dimensions, it lay typically 13% above single crystals' measured values and 50% above polycrystals', and one in ten was off by a factor of 2. None of those was a metal or a magnet, or held hydrogen."}, "notes": ["The crystal is taken as perfectly ordered, and any mixing of its elements on one kind of site, as in a solid solution, would usually lower the conductivity, and greatly if their masses differ widely.", "The conductivity is a mean over directions, for the perfect lattice as it is at 0 K, whether or not that survives to this temperature.", "The force constants were fitted to the forces in 40 randomly displaced supercells, with Born charges found by perturbation theory with PBEsol+U, on the crystal as relaxed in that, with a U of 3.5 eV on Fe.", "The forces are those of the antiferromagnetic state that was calculated, at 0 K. Heat that the spins carry is left out, and so is their scattering of phonons. That scattering would lower the lattice's part, above all where the spins are disordered. In our test at 300 K, MnF₂, MnO and MnTe, and NiO and Fe₂O₃ with a U, came out at 0.7 to 1.4 times their measured conductivities, but Cr₂O₃ at 3.4 times.", "The strongest bonds set the cubic forces' share, which says little of a loosely held atom.", "The carriers' medians are weighted by the heat that each mode carries, and that of the free path needn't be the product of the other two. These medians follow whichever modes still carry the heat, so more scattering can raise them.", "Branches are counted from the lowest at each wavevector.", "The phonons' mesh has 378 wavevectors, and a listed mode's share of the heat is that of all its equivalent wavevectors together. The modes nearest Γ also stand for the longer waves that the mesh misses, so their shares, and those of the lowest frequencies, depend on the mesh.", "Tunnelling between branches is in the conductivity, and is left out of the shares of the heat and of the medians.", "An element's sites are numbered in the order in which the structure lists them.", "The heat capacity and the diffusivity too are the vibrations' alone.", "Wavevectors q are in the reciprocal axes of the conventional cell. After ≡ comes the shortest equivalent one.", "The remaining notes are on the crystal's structure and ground state.", "In our tests on oxides, the gap in r²SCAN with a U missed measured ones by 0.5 eV on average, and was about as often too wide as too narrow.", "r²SCAN+U can choose the wrong magnetic order, or give one to a crystal that really has none."], "structure": {"cell": {"a": 5.956, "b": 15.681, "c": 6.125}, "sites": [["Ba", "8h", 0, 0.1183, 0.5043], ["Fe", "4e", 0, 0.25, 0.0613], ["In", "4a", 0, 0, 0], ["O", "4c", 0.25, 0.25, 0.25], ["O", "8g", 0.25, 0.0124, 0.25], ["O", "8h", 0, 0.1436, 0.9293]], "relaxed_in": "r²SCAN+U (U = 2.5 eV on Fe)", "starting_structure": "a guess, made by putting other elements into another crystal's structure, and relaxing or resizing it with learned potentials"}, "values": {"conductivity_W_per_m_K": 2.5, "conductivity_by_axis_W_per_m_K": {"a": 3.3, "b": 1.8, "c": 2.5}, "isotopically_pure_conductivity_W_per_m_K": 2.5, "conductivity_in_100_nm_grains_W_per_m_K": 2.0, "conductivity_by_axis_within_one_100_nm_grain_W_per_m_K": {"a": 2.8, "b": 1.4, "c": 1.9}, "frequency_below_which_heat_is_carried_in_100_nm_grains_cm-1": {"50%": 73, "90%": 341}, "percent_of_heat_by_the_lowest_three_branches_in_100_nm_grains": 49, "lattice_thermal_diffusivity_mm2_per_s": 1.1, "isochoric_heat_capacity_MJ_per_m3_K": 2.2, "heat_carriers": {"median_free_path_nm": 15, "median_speed_km_per_s": 2.5, "median_lifetime_ps": 5.7, "percent_of_heat_capacity_that_carries_half_the_heat": 0.92}, "frequency_below_which_heat_is_carried_cm-1": {"50%": 53, "90%": 273}, "percent_of_heat_by_frequency_cm-1": {"0 to 50": 46, "50 to 100": 22, "100 to 150": 8, "150 to 200": 8, "200 to 250": 5, "250 to 300": 2, "300 to 350": 1, "350 to 400": 1, "400 to 450": 1, "450 to 500": 1, "over 500": 4}, "percent_of_heat_by_branch": {"1": 21, "2": 20, "3": 19, "4": 2, "5": 1, "6": 1, "7 to 54": 35}, "modes_that_carry_the_most_heat": [{"branch": 3, "at": "q = (0, 0, 1/7)", "equivalent_wavevectors": 2, "frequency_cm-1": 43, "speed_km_per_s": 5.2, "lifetime_ps": 25, "percent_of_heat": 5.3}, {"branch": 3, "at": "q = (1/9, 0, 1/7)", "equivalent_wavevectors": 4, "frequency_cm-1": 53, "speed_km_per_s": 4.9, "lifetime_ps": 11, "percent_of_heat": 3.2}, {"branch": 3, "at": "q = (0, 1/3, 0)", "equivalent_wavevectors": 2, "frequency_cm-1": 36, "speed_km_per_s": 4.9, "lifetime_ps": 14, "percent_of_heat": 2.3}, {"branch": 1, "at": "q = (0, 1/3, 1/7)", "equivalent_wavevectors": 4, "frequency_cm-1": 28, "speed_km_per_s": 2.4, "lifetime_ps": 32, "percent_of_heat": 2.3}, {"branch": 3, "at": "q = (1/9, 0, 0)", "equivalent_wavevectors": 2, "frequency_cm-1": 34, "speed_km_per_s": 5.2, "lifetime_ps": 15, "percent_of_heat": 2.2}, {"branch": 2, "at": "q = (1/9, 0, 0)", "equivalent_wavevectors": 2, "frequency_cm-1": 18, "speed_km_per_s": 2.8, "lifetime_ps": 47, "percent_of_heat": 2.1}, {"branch": 1, "at": "q = (1/9, 1/3, 1/7)", "equivalent_wavevectors": 8, "frequency_cm-1": 32, "speed_km_per_s": 2.4, "lifetime_ps": 17, "percent_of_heat": 2.0}, {"branch": 1, "at": "q = (1/9, 0, 0)", "equivalent_wavevectors": 2, "frequency_cm-1": 17, "speed_km_per_s": 2.8, "lifetime_ps": 47, "percent_of_heat": 2.0}], "heat_capacity_weighted_anharmonic_linewidth_percent_of_frequency": 3.8, "cubic_forces_at_classical_thermal_displacements_percent_of_harmonic": 18, "four_phonon_percent_of_heat_carrying_phonons_scattering": 14, "tunnelling_percent_of_conductivity": 18}, "ground_state": {"method": "r²SCAN+U", "program": "dft", "energy_above_hull_meV_per_atom": 0, "magnetic_order": "antiferromagnetic"}, "notes_on_the_results": {"notes": ["The conductivity would be 16% higher without four-phonon scattering, and 1% lower in the relaxation-time approximation.", "Our own correction for the longest sound waves, which phono3py's mesh samples poorly, gives 13% of the conductivity.", "The grains' walls are taken to scatter every phonon. The conductivity in grains includes 0.45 W/(m K) of tunnelling, which was calculated again with the walls' scattering added to the modes' widths. The values by axis within one grain include tunnelling.", "Tunnelling isn't calculated again for the mean values without four-phonon scattering and with one isotope of each element, but is held at 0.45 W/(m K).", "By the fitted force constants, the lowest optical mode at Γ is 65 cm⁻¹, with 92% of its kinetic energy on O (77% on O1 and 15% on O3); and the lowest mode of the waves that double the cell, at the zone-boundary point q = (0, 0, 1) ≡ (0, 1, 0), is 44 cm⁻¹, moving the atoms mostly along a, with 69% of its kinetic energy on Ba and 24% on In. A mode can be low because its atoms are heavy, so these shares needn't show which atom is held most loosely.", "A separate calculation of its harmonic spectrum, by frozen waves, found no imaginary mode at its own wavevectors.", "The remaining notes are on the crystal's structure and ground state.", "The crystal's relaxation began in space group Ima2 with 18 atoms in the primitive cell, and ended within 0.03 Å of the higher symmetry of space group Imma."]}, "run_times": {"this_property": ["Drawing of randomly displaced supercells: 2 s on 4 vCPUs (AMD EPYC).", "r²SCAN+U single point, 44 runs (spin-polarised): from 13 s (108 atoms, 2 k-points) to 1.9 min (180 atoms, 4 k-points) on 16 vCPUs, summing to 29 min.", "PBEsol+U single point (36 atoms, 18 k-points, spin-polarised): 30 s on 4 vCPUs (AMD EPYC).", "PBEsol+U single point (36 atoms, 72 k-points, spin-polarised): 26 s on 16 vCPUs (AMD EPYC).", "PBEsol+U relaxation (36 atoms, 18 k-points, spin-polarised, 6 steps): 22 s on 16 vCPUs (AMD EPYC).", "PBEsol+U single point with band energies, 2 runs (36 atoms, 72 k-points, spin-polarised): 22 s (bands at 4 k-points) and 50 s (bands at 48 k-points) on 16 vCPUs (AMD EPYC).", "PBEsol+U DFPT permittivity and Born charges with their ground state (36 atoms, 32 k-points, further k-points of its own for the field's response, spin-polarised): 2.2 min on 16 vCPUs (AMD EPYC).", "phono3py and FourPhonon, phonon Boltzmann transport with three-phonon scattering and randomly sampled four-phonon processes, after a fit of force constants to given forces (18 atoms, 378 three-phonon q-points): 6.1 min on 16 vCPUs (Intel Xeon).", "Together these used 11 vCPU-hours."]}}